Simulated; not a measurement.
{"formula": "BiGeTe3", "space_group": "C2/m", "property": "Seebeck coefficient against doping and temperature", "of": {"carriers": "electrons"}, "method": {"name": "Boltzmann equation at a constant relaxation time, on r²SCAN's bands with spin–orbit coupling and without rVV10", "program": "The DFT code and BoltzTraP2 26.3.1", "known_error": "In our tests on six undoped semimetals at 300 K, it had the wrong sign in four, and missed the measured coefficients by 9 to 177 μV/K. In later tests with the DFT code on ScAs and WSi₂, whose bands overlap by over 1 eV, it had the right signs, and missed their small coefficients by up to 7 μV/K. Our only test on a doped crystal whose bands overlap by over 0.1 eV in r²SCAN was Cu₃SbSe₄, which is really a semiconductor, and there it missed measured coefficients by up to 340 μV/K."}, "notes": ["BoltzTraP2 interpolated the bands from 727 k-points that symmetry leaves distinct, and misses further points near the edges by about 11 meV.", "Each mass is that of one parabolic band with as many electrons and the same conductivity or Seebeck coefficient. Those are of the electrons alone, and count the undoped crystal's own among them.", "While one sign of carrier conducts, the coefficient depends on how the relaxation time changes with energy, and not on its length. The second set of values has scattering in proportion to the density of states, which in doped crystals missed measurements by more, nearly always falling short, and sometimes had the wrong sign. Among undoped semimetals it had the measured sign in CoSi, NbP, NbAs, TaAs and ScAs, but on r²SCAN's bands not in Fe₂VAl.", "Doping only moves the Fermi level in the static crystal's bands, which is crude at 10²¹ per cm³. Phonon drag and polarons are left out, and whether the crystal can be so doped or so heated isn't calculated."], "caution": "Some of these results are doubtful; see the notes after them.", "values": {"net_doping_per_cm3": [1e+18, 1e+19, 1e+20, 1e+21], "seebeck_coefficient_microvolt_per_K": {"300 K": [-23, -32, -85, -18], "600 K": [-31, -34, -60, -38], "900 K": [-35, -36, -50, -55]}, "seebeck_coefficient_with_scattering_by_density_of_states_microvolt_per_K": {"300 K": [-39, -44, -72, -20], "600 K": [-76, -77, -82, -36], "900 K": [-88, -88, -87, -47]}, "seebeck_coefficient_by_axis_microvolt_per_K": {"best conducting": {"300 K": [-90, -96, -111, -21], "600 K": [-99, -100, -108, -42], "900 K": [-102, -103, -105, -60]}, "second": {"300 K": [154, 48, -26, 35], "600 K": [173, 173, 34, 30], "900 K": [177, 85, 72, 19]}, "third": {"300 K": [55, 153, 100, -27], "600 K": [68, 65, 167, -49], "900 K": [86, 177, 174, -41]}}, "conductivity_over_relaxation_time_1e18_per_ohm_m_s": {"300 K": [13, 13, 18, 84], "600 K": [26, 26, 29, 82], "900 K": [38, 38, 40, 81]}, "conductivity_over_relaxation_time_by_axis_1e18_per_ohm_m_s": {"best conducting": {"300 K": [26, 27, 45, 230], "600 K": [53, 54, 65, 230], "900 K": [80, 81, 90, 220]}, "second": {"300 K": [6.9, 6.6, 6.6, 15], "600 K": [12, 12, 11, 13], "900 K": [16, 16, 15, 13]}, "third": {"300 K": [6.7, 6.5, 4.0, 7.0], "600 K": [12, 12, 9.1, 7.4], "900 K": [16, 16, 14, 8.7]}}, "undoped_seebeck_coefficient_microvolt_per_K": {"300 K": -22, "600 K": -31, "900 K": -35}, "undoped_seebeck_coefficient_with_scattering_by_density_of_states_microvolt_per_K": {"300 K": -39, "600 K": -76, "900 K": -88}, "undoped_seebeck_coefficient_by_axis_microvolt_per_K": {"best conducting": {"300 K": -89, "600 K": -99, "900 K": -102}, "second": {"300 K": 154, "600 K": 173, "900 K": 177}, "third": {"300 K": 55, "600 K": 68, "900 K": 87}}, "undoped_conductivity_over_relaxation_time_1e18_per_ohm_m_s": {"300 K": 13, "600 K": 26, "900 K": 38}, "undoped_conductivity_over_relaxation_time_by_axis_1e18_per_ohm_m_s": {"best conducting": {"300 K": 26, "600 K": 53, "900 K": 80}, "second": {"300 K": 7.0, "600 K": 12, "900 K": 16}, "third": {"300 K": 6.7, "600 K": 12, "900 K": 16}}, "undoped_carriers_of_each_sign_per_cm3": {"300 K": 4.9e+19, "600 K": 1.3e+20, "900 K": 2.4e+20}, "fermi_level_above_the_conduction_band_bottom_eV": {"300 K": [0.06, 0.06, 0.1, 0.33], "600 K": [0.07, 0.08, 0.1, 0.33], "900 K": [0.09, 0.1, 0.12, 0.33]}, "conductivity_mass_in_electron_masses": {"300 K": [0.19, 0.19, 0.2, 0.34], "600 K": [0.23, 0.23, 0.23, 0.34], "900 K": [0.26, 0.27, 0.27, 0.35]}, "seebeck_mass_in_electron_masses": {"300 K": [1.2, 1.2, 1.2, 0.59], "600 K": [1.0, 1.0, 0.98, 0.65], "900 K": [0.88, 0.88, 0.86, 0.68]}, "highest_power_factor_over_relaxation_time_1e10_W_per_m_K2_s": {"300 K": 18, "600 K": 24, "900 K": 28}, "doping_at_that_power_factor_per_cm3": {"300 K": 2e+20, "600 K": 4e+20, "900 K": 6e+20}, "seebeck_coefficient_at_that_power_factor_microvolt_per_K": {"300 K": -84, "600 K": -73, "900 K": -67}, "overlap_of_these_bands_eV": 0.11}, "structure": {"cell": {"a": 24.239, "b": 4.328, "c": 6.132, "beta": 93.43}, "sites": [["Bi", "4i", 0.1145, 0, 0.1841], ["Ge", "4i", 0.3049, 0, 0.2999], ["Te", "4i", 0.1154, 0, 0.6958], ["Te", "4i", 0.2918, 0, 0.7552], ["Te", "4i", 0.4795, 0, 0.7852]], "relaxed_in": "r²SCAN+rVV10", "starting_structure": "a calculated one from the Alexandria database"}, "ground_state": {"method": "r²SCAN+rVV10", "program": "dft", "energy_above_hull_meV_per_atom": 86, "magnetic_order": "none"}, "notes_on_the_results": {"notes": ["The undoped crystal's own electrons and holes change the coefficient by 10 μV/K or more up to 10²⁰ per cm³ at 300 K, up to 10²⁰ at 600 K and up to 10²⁰ at 900 K, and the second set's often at heavier doping and lower temperature too. Those values hang on the overlap, and on giving electrons and holes the same relaxation time. r²SCAN can close a real gap. HSE06 gives these bands no gap.", "The bands have an overlap of 0.11 eV, against a gap or overlap of under 0.05 eV without spin–orbit coupling. A narrow gap or an overlap can change much with the method, and these results with it.", "Within 0.3 eV of their bottom, the conduction bands have minima at a point near k = (0.67, 0, 0.42) (2 valleys), at a point near k = (0.37, 0.15, 0.45) (4 valleys, 0.06 eV higher), at the zone-boundary point k = (0.5, 0.5, −0.5) (one valley, 0.08 eV higher) and at the zone-boundary point k = (0.5, 0.5, −0.5) (2 valleys, 0.26 eV higher). Here k is in the reciprocal axes of the conventional cell. Valleys with a barrier of under 15 meV between them count as one.", "If the real crystal has a gap, even HSE06 may leave it too narrow or closed, since the structure was relaxed without one, which can move the bonds that set it.", "The undoped values hang on the overlap, and the coefficient above all on the assumption that electrons and holes have the same relaxation time.", "The values without an axis are for grains of all orientations side by side. In so low a symmetry the axes are the conductivity's principal ones, which are found anew at each doping and temperature. It can conduct under 5% as well along the third as it does at best, so the coefficient there is of little use, and a few carriers of the other sign can set it.", "The highest power factor is sought among the dopings of 10¹⁷ to 10²¹ per cm³ that give the coefficient the carriers' own sign, and leave the Fermi level within 0.5 eV of the overlap. At 300, 600 and 900 K its coefficient is under 100 μV/K in size, so the carriers' own conduction of heat would leave a poor thermoelectric.", "The remaining notes are on the crystal's structure and ground state.", "The crystal lies 86 meV per atom above another structure of this formula, one built by analogy with a form of SnGeTe₃, in space group P-31m.", "The ground state's bands, in r²SCAN+rVV10, touch or overlap only slightly, and that functional can close a real gap.", "Spin–orbit coupling takes the ground state's density of states at the Fermi level from 0.05 to 0.08 per eV per atom."]}, "run_times": {"this_property": ["r²SCAN single point, 2 runs (10 atoms): 8 s (36 k-points) and 19 s (120 k-points) on 4 vCPUs (AMD EPYC).", "r²SCAN single point with band energies, 3 runs (10 atoms, 64 k-points): from 8 s (bands at 57 k-points) to 13 s (bands at 148 k-points) on 16 vCPUs (AMD EPYC), summing to 32 s.", "r²SCAN+SOC single point with band energies, 6 runs (10 atoms, 60 k-points): from 23 s (bands at 39 k-points) to 74 s (bands at 198 k-points) on 16 vCPUs, summing to 5.7 min.", "BoltzTraP2, band interpolation and Boltzmann transport (10 atoms, 9 bands, 727 irreducible k-points): 24 s on 4 vCPUs (AMD EPYC).", "BoltzTraP2, band interpolation and search for valleys (10 atoms, 9 bands, 727 irreducible k-points): 21 s on 4 vCPUs (AMD EPYC).", "Together these used 1.7 vCPU-hours."]}}